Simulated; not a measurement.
{"formula": "Mg2SnSiAs4", "space_group": "I-4", "property": "point defect", "of": {"defect": "Sn on Mg's site", "site": ["Mg", "2a", 0, 0, 0]}, "method": {"name": "r²SCAN+rVV10 supercell at one k-point, searched from several starting structures in PBEsol, corrected for its size, and set against HSE06's band edges", "program": "VASP 6.6.1, with our DFT code for the band edges and the permittivity, and pydefect 0.10.1 for the correction"}, "notes": ["Charges from +2 to −4 were calculated, in a supercell of 48 atoms whose images lie 11.0 Å apart. There, at one mean-value k-point, away from Γ, VASP relaxed 29 defect structures with PBEsol, and then, with r²SCAN+rVV10, the best at each charge that the defect held. A relaxation stops, often at its first step in the second functional, once it is predicted to gain under 4 meV more in the first or 8 meV in the second, and that gain is counted. One that runs out of steps may have up to 50 meV left. The size correction (after Kumagai and Oba) uses a static permittivity of 11.3 to 11.8 by axis. Of two sites it is on the one that is lowest at a charge of +2, by 0.10 eV in PBEsol. Its other charges were started only there, and on another site its levels may differ.", "The remaining notes are on the crystal's structure and ground state.", "The gap in r²SCAN+rVV10 is typically 20 to 30% too narrow, by our tests."], "caution": "Some of these results are doubtful; see the notes after them.", "values": {"host_band_gap_eV": 1.89, "stable_charges": [2, 1, 0, -2], "transition_levels": [{"charges": "+2/+1", "above_valence_band_eV": 1.21, "below_conduction_band_eV": 0.69}, {"charges": "+1/0", "above_valence_band_eV": 1.35, "below_conduction_band_eV": 0.54}, {"charges": "0/-2", "above_valence_band_eV": 1.86, "below_conduction_band_eV": 0.03}], "formation_energy_with_fermi_level_at_valence_band_top_eV": {"+2": -1.07, "+1": 0.13, "0": 1.48, "-1": 3.5, "-2": 5.2, "-3": 7.62}, "formation_energy_with_fermi_level_in_mid_gap_eV": 0.82, "growth_for_these_energies": {"favours_the_defect": "most", "chemical_potentials_from_elements_at_0_K_eV": {"Sn": 0.0, "Mg": -1.22}, "in_equilibrium_with": ["solid MgSiAs₂ from the Materials Project", "solid MgSnAs₂ from the Materials Project", "solid SiAs (structure by analogy)"]}, "opposite_growth": {"chemical_potentials_from_elements_at_0_K_eV": {"Sn": -0.22, "Mg": -1.26}, "in_equilibrium_with": ["solid MgSnAs₂ from the Materials Project", "solid Mg₃As₂ from the Materials Project", "solid MgAs₄ from the Materials Project"], "adds_to_formation_energy_eV": 0.18}, "unpaired_electrons": {"+2": 0, "+1": 1, "0": 0, "-2": 0}, "capture_of_a_carrier": {"charge_before": 1, "captures": "hole", "zero_phonon_line_eV": 1.2, "relaxation_energy_eV": 0.2, "mean_phonon_energy_meV": 24, "huang_rhys_factor": 8.2, "classical_barrier_to_nonradiative_capture_eV": 1.27, "emission_peak_if_radiative_eV": 1.01, "emission_width_at_300_K_eV": 0.25}}, "structure": {"cell": {"a": 5.979, "c": 11.294}, "sites": [["Mg", "2a", 0, 0, 0], ["Mg", "2c", 0, 0.5, 0.25], ["Sn", "2b", 0, 0, 0.5], ["Si", "2d", 0, 0.5, 0.75], ["As", "8g", 0.2297, 0.268, 0.8665]], "relaxed_in": "r²SCAN+rVV10", "starting_structure": "a calculated one from the Open Quantum Materials Database"}, "ground_state": {"method": "r²SCAN+rVV10", "program": "our DFT code", "energy_above_hull_meV_per_atom": 3, "magnetic_order": "none"}, "notes_on_the_results": {"notes": ["Aligned by the mean electrostatic potential, HSE06's valence-band top lies 0.19 eV below r²SCAN+rVV10's, and its conduction-band bottom 0.12 eV above r²SCAN+rVV10's, whose gap is 1.58 eV with the supercell's settings. These values leave out spin–orbit coupling, which narrows the ground state's gap by 0.06 eV. Unless it is said below, a deep level stays put while those edges move, so its depth changes by that edge's shift.", "The level (0/−2) takes more than one electron at once (negative U), and there the charge −1 lies 0.16 eV higher.", "At a charge of +2, it has 4 As at 2.65 Å, where Mg had 4 As at 2.59 Å. At a charge of +1, with one unpaired electron and 63% of the atoms' spin on one Sn and three As, it has 4 As at 2.71 Å, where Mg had 4 As at 2.59 Å. At a charge of 0, it has 3 As at 2.65 to 2.69 Å and 1 Mg at 3.07 Å, where Mg had 4 As at 2.59 Å (of which 1 As is now 3.62 Å away), and lies 1.4 Å off the site. At a charge of −2, it has 4 As at 2.76 to 3.21 Å and 1 Sn at 3.06 Å, where Mg had 4 As at 2.59 Å, and lies 0.9 Å off the site, and one As atom has moved 1.5 Å away from the defect's site.", "These energies put the crystal 3 meV per atom above its competing phases of other formulas, which is within the functional's error, so it is taken as level with them, which narrows the chemical potentials' range or fixes them.", "At a charge of +1 the defect can capture a hole from the valence-band top, which frees 1.20 eV. The atoms then move, by 3.1 amu^½ Å in mass-weighted distance, and give 0.20 eV to phonons, so the emission peaks at 1.01 eV. Of that relaxation, 0.05 eV is the correction for the cell's size, mostly for the ions' polarisation beyond it. The motion and its forces are only those within the cell. By the forces that set off that motion, the phonons' mean energy is 24 meV, and so the Huang–Rhys factor is 8.2. That makes the band 0.16 eV wide at half its height in the cold, and 0.25 eV at 300 K. The two states' parabolas cross 1.3 eV up, which is the classical barrier to capture without light. Any error in HSE06's gap passes into these energies. Stiff modes rule the phonons' mean energy, so the Huang–Rhys factor is a lower bound. In our tests in GaN, this method's emission peaks were 0.15 to 0.9 eV too low.", "At a charge of −2 and −4 at least one starting structure didn't settle, or rearranged the whole cell, and is left out. That near the conduction-band bottom, and at so high a charge, (0/−2) may not lie in the gap at all, given the error of the correction for the cell's size.", "With the Fermi level at the valence-band top, the formation energy is 9.99 eV at a charge of −4. By these runs that charge is never stable, and in a larger cell the defect may not keep it.", "With the Fermi level less than 0.54 eV above the valence-band top its energy is below zero, so it would form until it had pushed the Fermi level back.", "At a charge of −3, where it isn't stable, the last carriers may be the band's own, which only so small a cell holds near the defect. The level (0/−2) lies inside r²SCAN's own conduction band, and would leave the gap if it moved with that edge to HSE06's. The charge +1 is stable by only 0.07 eV, which is within this method's error, so it may not be stable at all. Only the nearest neighbours are listed, so longer bonds may be left out."], "on_the_method": {"known_error": "This sort of defect wasn't checked systematically, but donors' levels deeper than 0.1 eV were 0.4 eV from measured ones on average, and anion vacancies' 0.6 eV; formation energies were 0.5 eV off for Schottky and Frenkel pairs, nearly all in halides, and a like calculation of neutral oxygen vacancies was 0.8 eV off."}}, "run_times": {"this_property": ["Our DFT code, r²SCAN single point, 2 runs (8 atoms): 8 s (4×4×4 k-mesh) and 13 s (200 k-points) on 4 vCPUs (AMD EPYC).", "Our DFT code, r²SCAN single point with band energies, 2 runs (8 atoms, 4×4×4 k-mesh): 10 s (bands at 18 k-points) and 19 s (bands at 62 k-points) on 4 vCPUs (AMD EPYC).", "Our DFT code, HSE06 single point with band energies (8 atoms, 4×4×4 k-mesh, bands at 3 k-points): 59 s on 16 vCPUs (AMD EPYC).", "Our DFT code, r²SCAN single point with band energies (8 atoms, 5×5×5 k-mesh, bands at 4 k-points): 9 s on 4 vCPUs (AMD EPYC).", "Our DFT code, r²SCAN DFPT Γ-point phonons, permittivity and Born charges with their ground state (8 atoms, 75 k-points, 7×7×7 k-mesh for the density and further k-points of its own for the field's response): 69 s on 16 vCPUs (AMD EPYC).", "pydefect, finite-size charge corrections, 36 runs: 2 to 3 s each on 4 vCPUs (AMD EPYC), summing to 86 s.", "Its runs, timed or not, include those on the perfect crystal, and any on an element, but not those behind its hull of competing phases."]}}